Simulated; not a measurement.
{"formula": "Cu2CdGeSe4", "space_group": "I-42m", "property": "point defect", "of": {"defect": "Al on Ge's site"}, "method": {"name": "HSE06 supercell at one k-point, with the atoms held where r²SCAN left them after a search in PBEsol, and corrected for its size", "program": "VASP 6.6.1, with our DFT code for the band gap and the permittivities, and pydefect 0.10.1 for the correction", "known_error": "Only two deep acceptors' levels were checked, which were 0.06 and 0.13 eV deeper than measured."}, "notes": ["Charges from +1 to −1 were calculated, in a supercell of 48 atoms whose images lie 10.7 Å apart. There, at one mean-value k-point, away from Γ, VASP relaxed eight defect structures with PBEsol, and then, with r²SCAN, the best at each charge that the defect held. A relaxation stops, often at its first step in the second functional, once it is predicted to gain under 4 meV more in the first or 8 meV in the second, and that gain is counted. One that runs out of steps may have up to 50 meV left. The size correction (after Kumagai and Oba) uses a static permittivity of 13.2 to 13.5 by axis, from our DFT code's perturbation theory with r²SCAN. That functional gives this crystal a direct gap of only 0.16 eV, so the permittivity is a rough one, from a coarse k-mesh that avoids the points of high symmetry.", "Only the nearest neighbours are listed, so longer bonds may be left out.", "A shallow level's depth isn't the hybrid's own, since the model takes its mass and permittivity from the study in r²SCAN.", "The remaining notes are on the crystal's structure and ground state.", "r²SCAN puts Cu's and Ag's filled d levels too high, so such a compound's gap is typically 0.6 to 1.1 eV too narrow, and can close."], "caution": "Some of these results are doubtful; see the notes after them.", "values": {"host_band_gap_eV": 0.85, "stable_charges": [0, -1], "transition_levels": [{"charges": "0/-1", "above_valence_band_eV": 0.05, "below_conduction_band_eV": 0.8, "kind": "shallow acceptor"}]}, "structure": {"cell": {"a": 5.773, "c": 11.081}, "sites": [["Cu", "4d", 0, 0.5, 0.25], ["Cd", "2a", 0, 0, 0], ["Ge", "2b", 0, 0, 0.5], ["Se", "8i", 0.2307, 0.2307, 0.3648]], "relaxed_in": "r²SCAN", "starting_structure": "a calculated one from the Materials Project"}, "ground_state": {"method": "r²SCAN", "program": "our DFT code", "energy_above_hull_meV_per_atom": 3, "magnetic_order": "none"}, "notes_on_the_results": {"notes": ["VASP then ran HSE06 on two of the defect's structures and on the perfect cell, with the atoms held. Those are the states that were stable in r²SCAN or might become so, and the hybrid hasn't tested any other charge. The valence-band top is the perfect cell's highest level, moved by r²SCAN's step from its k-point to the true top, and the gap of 0.8 eV is HSE06's by our DFT code.", "As the Fermi level rises through the gap, the defect's charge goes from 0 to −1. (0/−1) is shallow: no deeper state of its hole was found, and a hydrogen-like model with a calculated band mass of 0.65 free-electron masses binds it by roughly 0.05 eV. No positive state was found to be stable in the gap.", "Counting from the valence-band top, the study from r²SCAN's energies, in the same gap, has (0/−1) shallow, about 0.05 eV from the valence-band top by a hydrogen-like model.", "At a charge of −1, it has 4 Se at 2.38 Å, where Ge had 4 Se at 2.41 Å.", "In HSE06 some of the charge is in a band at a charge of 0, so that state is left out.", "These further numbers aren't settled. A state at a charge of 0 isn't counted, since some of the charge is in a band. If it is counted, then by HSE06's own states, at 0 and −1, (0/−1) lies 0.20 eV above the valence-band top. The energy of so spread a hole depends on the cell. At its one k-point, the perfect crystal's highest filled level lies 0.11 eV below the valence-band top, and the hole gains up to 0.12 eV by exchange with itself.", "The remaining notes are on the crystal's structure and ground state.", "An estimate puts this formula's other structure higher. It rests on a stored DFT result in our DFT code's r²SCAN+rVV10, shifted by a fit to the scale of our DFT code's r²SCAN. Only the shift depends on a structure that a learned potential relaxed."]}, "run_times": {"this_property": ["Our DFT code, r²SCAN single point (8 atoms, 75 k-points): 8 s on 4 vCPUs (AMD EPYC).", "Our DFT code, HSE06 single point with band energies, 2 runs (8 atoms, 75 k-points): 41 s (bands at 1 k-point) and 57 s (bands at 3 k-points) on 16 vCPUs (AMD EPYC).", "Our DFT code, HSE06 single point (8 atoms, 75 k-points): 34 s on 16 vCPUs (AMD EPYC).", "Our DFT code, r²SCAN single point with band energies (8 atoms, 5×5×5 k-mesh, bands at 4 k-points): 15 s on 4 vCPUs (AMD EPYC).", "Our DFT code, r²SCAN DFPT permittivity and Born charges with their ground state (8 atoms, 75 k-points): 18 min on 4 vCPUs (AMD EPYC).", "Our DFT code, r²SCAN DFPT Γ-point phonons with their ground state (8 atoms, 75 k-points): 13 min on 16 vCPUs (AMD EPYC).", "pydefect, finite-size charge corrections, 8 runs: 2 to 3 s each on 4 vCPUs (AMD EPYC), summing to 18 s.", "Its runs, timed or not, include those on the perfect crystal, and the semilocal search for the defect's structures."]}}